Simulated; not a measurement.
{"formula": "Ba2NdBiO6", "space_group": "C2/m", "property": "electronic permittivity and Born charges", "method": {"name": "HSE06 perturbation theory, with the ions held, on the structure from r²SCAN", "program": "our DFT code", "known_error": "In our tests of HSE06 on 19 crystals without moments, the electronic permittivity was typically 2% from the measured one, and at worst 35% too low, but no tested crystal had 4f in the core."}, "notes": ["The indices and the reflectance, at normal incidence, hold well below the gap and above the vibrations, and the polarisability is by Clausius and Mossotti's relation. A single permittivity is a mean over directions, and the single index and the reflectance follow from the mean electronic permittivity. The principal indices are listed lowest first, and the birefringence is their spread.", "Tensors have x along a and y in the plane of a and b, and a Born tensor is that of the atom at its site's listed position, with a row for each direction of the field. An element's sites are numbered in the structure's order.", "The structure's stability wasn't tested in HSE06.", "The values leave out spin–orbit coupling.", "The remaining notes are on the crystal's structure and ground state.", "Nd is calculated as trivalent, with its 4f electrons held in the core, so their moment and levels are left out. Its PAW file is pslibrary's, regenerated with an added f projector that was set by agreement with VASP.", "The gap in r²SCAN is usually too narrow, but the 4f levels that are left out, above all Pr's and Tb's, can really lie inside a wide gap, and make the real one narrower still.", "The ground state's values with spin–orbit coupling are our DFT code's without it, plus the changes that VASP finds in r²SCAN, since our DFT code can't add it with our PAW files that hold 4f electrons in the core."], "values": {"electronic_permittivity": 4.15, "refractive_index": 2.04, "principal_refractive_indices": [2.032, 2.032, 2.051], "birefringence": 0.02, "reflectance_below_the_gap": 0.117, "electronic_polarisability_Å3_per_formula_unit": 20.4, "electronic_permittivity_tensor": [[4.15, 0, -0.04], [0, 4.13, 0], [-0.04, 0, 4.19]], "born_charges_e": [{"site": "Ba", "mean": 2.67, "tensor": [[2.64, 0, -0.07], [0, 2.64, 0], [-0.16, 0, 2.74]]}, {"site": "Nd", "mean": 4.59, "tensor": [[4.53, 0, -0.35], [0, 4.49, 0], [0.32, 0, 4.74]]}, {"site": "Bi", "mean": 5.0, "tensor": [[5.07, 0, 0.21], [0, 5.02, 0], [-0.2, 0, 4.93]]}, {"site": "O1", "mean": -2.49, "tensor": [[-2.93, 0, -0.68], [0, -1.85, 0], [-0.72, 0, -2.68]]}, {"site": "O2", "mean": -2.49, "tensor": [[-2.25, 0.5, 0.41], [0.48, -2.77, -0.63], [0.41, -0.59, -2.45]]}]}, "structure": {"cell": {"a": 10.659, "b": 6.169, "c": 6.222, "beta": 125.24}, "sites": [["Ba", "4i", 0.2481, 0, 0.7413], ["Nd", "2a", 0, 0, 0], ["Bi", "2d", 0, 0.5, 0.5], ["O", "4i", 0.2638, 0, 0.1918], ["O", "8j", 0.0395, 0.2604, 0.3042]], "relaxed_in": "r²SCAN", "starting_structure": "a calculated one from the Materials Project"}, "ground_state": {"method": "r²SCAN", "program": "our DFT code", "energy_above_hull_meV_per_atom": 0, "magnetic_order_without_4f_moments": "none"}, "run_times": {"this_property": ["Our DFT code, HSE06 single point (10 atoms, 3×3×3 k-mesh): 40 s on 16 vCPUs (AMD EPYC).", "Our DFT code, HSE06 DFPT permittivity and Born charges with their ground state (10 atoms, 3×3×3 k-mesh): 3.2 min on 16 vCPUs (AMD EPYC).", "Together these used 61 vCPU-minutes."]}}